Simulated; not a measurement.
{"material": "amorphous SiO₂/largely crystalline HfO₂ with an oxide layer of 75% Ga and 25% Te", "family": "dipole layers between amorphous silica and largely crystalline hafnia", "design": {"dopant": "Te", "codopant": "Ga", "share": 75}, "added_cations_1e14_per_cm2": {"Ga": 5.44, "Te": 1.81}, "method": "Learned potentials made this structure. NEP89 quenched the two films, and PET-MAD relaxed them, and then, with every mass set to 25 u, melted the middle of the stack at 5000 K, held it at 3200 K for 4.5 ps, cooled it to 1400 K in 9 ps and then to 100 K, and relaxed it. r²SCAN at 500 eV (PAW, Γ point, dipole correction) then relaxed it for up to 12 steps, towards 0.12 eV/Å. Atoms tagged 0 stayed where the potentials put them, and those tagged 2 moved as one body. The undoped stacks' and crystalline oxides' values were calculated beforehand in the DFT code, with the same PAW files. A threshold shift is the vacuum step of a blank, which is the same stack with a layer of HfO₂, less this stack's.", "check_against_measurements": "This method missed its check: for six elements, differences between mean shifts were 0.32 V off, where 0.25 was allowed and predicting no change gives 0.44. That supports a large change's direction, and not its size. The other quantities are unchecked. No measured shift was compared for Ga. No measured shift was compared for Te.", "limits": "There is no silicon channel, gate metal or fixed charge, and the layer was put at the interface by hand. The potentials have no explicit long-range electrostatics. PET-MAD's energies favour large dipoles more than r²SCAN's do, so it probably exaggerates differences between layers. The slab's free faces can set its gap. The melt's height is fixed by an assumed volume for each oxide, which the added thickness mostly repeats.", "note": "This is one small glass. Its step scatters from glass to glass by 0.6 to 1.2 V, depending on the layer, so only the mean of many is a prediction. A state's shares are as the DFT code divides it among the atoms, and another division would give other shares.", "zero_of_the_shifts": "The blank only adds HfO₂ to HfO₂, which should shift nothing, yet its vacuum step lies 0.26 ± 0.05 V from that of the stack with no layer, for an unknown cause. So the zero of these shifts is unsure by about that much, and those from the blank were mostly more negative than the measured ones. This layer's mean shift is negative from the blank and positive from the stack with no layer, so the calculation doesn't show which way it moves a threshold.", "threshold_shift_of_all_cells_V": {"mean": -0.071, "standard_error": 0.067, "cells": 128, "mean_from_the_stack_with_no_layer": 0.193}, "r2SCAN": {"vacuum_step_hafnia_less_silica_eV": -1.836, "slab_gap_eV": 3.314, "highest_filled_state_shares": {"O": 0.94, "Si": 0.0, "Hf": 0.04, "Ga": 0.0, "Te": 0.01}, "lowest_empty_state_shares": {"O": 0.43, "Si": 0.0, "Hf": 0.05, "Ga": 0.09, "Te": 0.42}, "threshold_shift_V": 0.191, "largest_force_left_eV_per_angstrom": 0.102, "dopants": {"Ga": {"effective_coordination_number": 4.13, "oxygen_bond_angstrom": 1.881, "share_of_its_oxygens_on_Si": 0.22, "share_of_its_oxygens_on_Hf": 0.72}, "Te": {"effective_coordination_number": 2.93, "oxygen_bond_angstrom": 1.885, "share_of_its_oxygens_on_Si": 0.0, "share_of_its_oxygens_on_Hf": 1.0}}, "Si_O_Si_bridges": 46, "oxygens_on_one_Si": 4, "O_O_bonds": 0}, "structure_from_the_learned_potentials": {"cell_angstrom": [10.5, 10.5, 29.0], "elements": "O O O O O O Si Si Si O O O Si O Si Si Si Si O O O O O Si O O O Si O O Si O O O Si O O O Si O O Si O O O O O Si Si O Si O O O O O Si O O Si O Si O Si Si Si O O Si O O O O Hf Hf O Hf Hf O O Hf O O O Hf O O O O O O O Hf O Hf O O O O O Hf Hf O O O Hf Hf Hf O Hf O Hf O O O Hf O Hf O O O O O Hf O O O O O Hf O O Hf O Hf O O O Hf O O Hf Hf O Ga Ga O O Te O Ga Ga O O Ga Te O O O O O O Ga O O", "tags": "110011000000110100011000011101011011011011000001000010111000010101010111122221121222212121222121212221222112111121121212212111122212111111112212111111111111111111111", "positions_angstrom": [[2.187, 3.235, 11.353], [3.124, 5.461, 10.74], [2.245, 6.961, 5.965], [9.739, 0.756, 5.178], [0.61, 1.277, 10.99], [7.485, 10.129, 9.813], [4.377, 3.445, 6.746], [8.325, 4.834, 6.526], [2.793, 5.748, 6.893], [3.972, 4.904, 6.114], [1.731, 2.239, 8.816], [9.006, 8.667, 5.506], [5.287, 10.356, 12.132], [4.305, 9.179, 12.629], [6.05, 4.673, 8.754], [7.993, 0.126, 11.295], [5.438, 9.182, 6.582], [8.047, 7.608, 6.303], [8.058, 1.578, 6.949], [6.22, 3.415, 12.459], [3.566, 7.952, 10.443], [2.16, 9.079, 7.715], [0.265, 2.458, 6.755], [9.608, 6.411, 8.537], [4.755, 3.789, 8.306], [6.916, 3.863, 9.885], [2.384, 7.331, 12.755], [0.473, 10.205, 11.184], [3.973, 8.956, 5.907], [8.628, 4.259, 11.843], [6.451, 1.424, 6.827], [7.907, 1.759, 11.269], [2.637, 4.796, 13.472], [10.213, 9.863, 7.385], [9.891, 4.805, 10.977], [10.424, 3.611, 10.027], [1.187, 9.284, 5.308], [5.446, 6.01, 9.51], [5.752, 2.415, 13.67], [9.506, 5.06, 7.639], [9.385, 6.056, 10.085], [2.224, 4.775, 11.919], [5.422, 9.258, 8.226], [1.712, 4.614, 7.365], [3.032, 2.526, 6.632], [6.487, 8.022, 6.176], [5.645, 2.652, 6.114], [3.873, 6.494, 9.744], [9.346, 2.083, 6.089], [3.34, 6.514, 8.206], [2.411, 8.58, 6.18], [6.914, 4.845, 7.373], [6.878, 10.025, 12.335], [8.411, 7.38, 7.912], [0.447, 9.423, 9.805], [9.444, 10.054, 11.763], [1.167, 2.59, 10.289], [0.404, 7.352, 8.309], [8.251, 6.157, 5.59], [1.647, 2.975, 7.387], [6.047, 0.08, 6.023], [2.997, 8.501, 11.897], [5.942, 1.275, 8.36], [7.391, 3.304, 11.336], [10.173, 9.781, 5.764], [5.969, 10.408, 9.238], [8.738, 3.546, 5.605], [5.023, 0.105, 10.541], [0.667, 8.96, 8.329], [4.71, 2.993, 14.75], [1.81, 9.65, 11.902], [4.963, 1.162, 13.003], [3.576, 6.325, 18.8], [2.113, 4.376, 22.289], [9.11, 4.37, 22.296], [0.361, 0.235, 21.998], [0.366, 6.96, 23.391], [7.516, 8.083, 19.664], [5.639, 9.356, 20.157], [7.364, 5.485, 22.011], [8.063, 8.621, 16.296], [7.364, 0.236, 22.005], [5.615, 5.816, 23.822], [0.345, 2.956, 21.807], [3.862, 1.707, 23.391], [0.798, 6.674, 15.084], [2.111, 0.567, 23.808], [3.87, 3.835, 18.125], [5.61, 3.004, 23.775], [2.18, 8.886, 20.083], [2.121, 8.26, 23.754], [3.88, 8.209, 21.802], [0.357, 1.708, 23.39], [9.124, 9.43, 20.162], [3.871, 6.962, 23.39], [8.079, 7.198, 17.717], [9.117, 8.257, 23.768], [5.64, 5.366, 16.437], [2.117, 5.82, 23.814], [2.105, 3.006, 23.757], [5.616, 9.621, 22.286], [0.298, 8.247, 19.645], [9.113, 0.562, 23.815], [3.866, 0.236, 21.996], [5.621, 8.258, 23.765], [7.302, 2.816, 19.633], [5.535, 0.209, 18.481], [5.616, 4.371, 22.298], [4.342, 8.994, 17.96], [3.674, 2.587, 19.798], [6.786, 1.78, 17.837], [5.393, 5.215, 18.455], [5.608, 0.561, 23.813], [5.551, 1.563, 19.985], [9.253, 6.848, 19.871], [7.36, 1.708, 23.398], [10.464, 9.452, 18.025], [9.112, 9.621, 22.288], [2.18, 4.166, 20.096], [9.119, 5.814, 23.819], [3.87, 2.957, 21.809], [2.98, 8.068, 15.55], [3.868, 5.484, 22.006], [1.055, 8.474, 16.437], [7.358, 9.568, 18.235], [5.582, 4.078, 20.16], [1.312, 2.454, 17.625], [9.104, 3.005, 23.773], [7.358, 2.954, 21.812], [2.114, 9.625, 22.282], [5.903, 6.862, 19.546], [0.362, 5.482, 22.005], [4.024, 8.053, 19.686], [9.185, 1.684, 19.197], [0.453, 2.796, 19.669], [7.313, 4.402, 18.329], [1.966, 1.608, 20.118], [2.74, 5.188, 16.097], [2.173, 5.114, 18.022], [8.035, 6.85, 14.811], [0.36, 8.207, 21.805], [7.368, 6.961, 23.397], [9.04, 5.412, 18.425], [7.37, 8.206, 21.807], [6.185, 6.537, 15.095], [9.04, 0.147, 18.24], [7.096, 2.009, 14.483], [4.716, 6.105, 14.138], [2.638, 1.568, 16.649], [3.7, 1.153, 18.201], [2.704, 6.528, 14.343], [4.254, 4.624, 15.214], [9.85, 8.625, 15.536], [8.48, 0.191, 16.372], [4.468, 9.03, 16.088], [9.684, 5.728, 14.696], [0.304, 4.516, 18.469], [6.123, 8.304, 15.607], [1.979, 10.34, 16.386], [0.628, 5.276, 11.9], [9.383, 5.051, 16.375], [5.338, 0.207, 16.29], [6.966, 1.221, 16.068], [9.02, 4.037, 20.164], [1.059, 7.096, 18.011]]}, "structure_after_r2SCAN": {"cell_angstrom": [10.5, 10.5, 29.0], "elements": "O O O O O O Si Si Si O O O Si O Si Si Si Si O O O O O Si O O O Si O O Si O O O Si O O O Si O O Si O O O O O Si Si O Si O O O O O Si O O Si O Si O Si Si Si O O Si O O O O Hf Hf O Hf Hf O O Hf O O O Hf O O O O O O O Hf O Hf O O O O O Hf Hf O O O Hf Hf Hf O Hf O Hf O O O Hf O Hf O O O O O Hf O O O O O Hf O O Hf O Hf O O O Hf O O Hf Hf O Ga Ga O O Te O Ga Ga O O Ga Te O O O O O O Ga O O", "tags": "110011000000110100011000011101011011011011000001000010111000010101010111122221121222212121222121212221222112111121121212212111122212111111112212111111111111111111111", "positions_angstrom": [[2.207, 3.217, 11.319], [3.138, 5.453, 10.694], [2.245, 6.961, 5.965], [9.739, 0.756, 5.178], [0.666, 1.243, 11.02], [7.496, 10.121, 9.796], [4.377, 3.445, 6.746], [8.325, 4.834, 6.526], [2.793, 5.748, 6.893], [3.972, 4.904, 6.114], [1.731, 2.239, 8.816], [9.006, 8.667, 5.506], [5.318, 10.37, 12.123], [4.327, 9.209, 12.631], [6.05, 4.673, 8.754], [8.013, 0.123, 11.273], [5.438, 9.182, 6.582], [8.047, 7.608, 6.303], [8.058, 1.578, 6.949], [6.255, 3.411, 12.426], [3.603, 7.948, 10.449], [2.16, 9.079, 7.715], [0.265, 2.458, 6.755], [9.608, 6.411, 8.537], [4.755, 3.789, 8.306], [6.944, 3.868, 9.866], [2.547, 7.29, 12.818], [0.489, 10.174, 11.197], [3.973, 8.956, 5.907], [8.662, 4.253, 11.838], [6.451, 1.424, 6.827], [7.941, 1.757, 11.232], [2.743, 4.736, 13.394], [10.213, 9.863, 7.385], [9.92, 4.789, 10.96], [10.42, 3.571, 10.028], [1.187, 9.284, 5.308], [5.464, 6.017, 9.501], [5.908, 2.381, 13.645], [9.506, 5.06, 7.639], [9.405, 6.045, 10.083], [2.27, 4.751, 11.872], [5.422, 9.258, 8.226], [1.712, 4.614, 7.365], [3.032, 2.526, 6.632], [6.487, 8.022, 6.176], [5.645, 2.652, 6.114], [3.896, 6.5, 9.729], [9.346, 2.083, 6.089], [3.34, 6.514, 8.206], [2.411, 8.58, 6.18], [6.914, 4.845, 7.373], [6.903, 10.02, 12.314], [8.411, 7.38, 7.912], [0.45, 9.432, 9.8], [9.454, 10.044, 11.763], [1.173, 2.56, 10.288], [0.404, 7.352, 8.309], [8.251, 6.157, 5.59], [1.647, 2.975, 7.387], [6.047, 0.08, 6.023], [3.044, 8.476, 11.913], [5.942, 1.275, 8.36], [7.427, 3.304, 11.308], [10.173, 9.781, 5.764], [5.979, 10.408, 9.231], [8.738, 3.546, 5.605], [5.044, 0.121, 10.539], [0.667, 8.96, 8.329], [4.991, 2.912, 14.857], [1.793, 9.555, 11.92], [5.031, 1.168, 13.02], [4.082, 6.331, 18.764], [2.628, 4.302, 22.189], [9.625, 4.296, 22.196], [0.876, 0.16, 21.898], [0.882, 6.885, 23.291], [8.044, 8.07, 19.538], [6.162, 9.341, 20.04], [7.879, 5.411, 21.911], [8.449, 8.571, 16.168], [7.879, 0.162, 21.905], [6.131, 5.741, 23.722], [0.861, 2.882, 21.707], [4.378, 1.632, 23.29], [1.097, 6.531, 15.119], [2.626, 0.492, 23.708], [4.326, 3.846, 18.027], [6.125, 2.93, 23.675], [2.678, 8.862, 19.991], [2.636, 8.185, 23.654], [4.395, 8.134, 21.702], [0.872, 1.633, 23.29], [9.631, 9.358, 20.091], [4.386, 6.887, 23.29], [8.566, 7.17, 17.615], [9.632, 8.182, 23.668], [6.122, 5.373, 16.411], [2.632, 5.745, 23.714], [2.62, 2.932, 23.657], [6.132, 9.547, 22.186], [0.783, 8.247, 19.554], [9.628, 0.487, 23.715], [4.381, 0.162, 21.896], [6.136, 8.183, 23.665], [7.802, 2.741, 19.51], [6.023, 0.174, 18.329], [6.131, 4.296, 22.198], [4.825, 8.972, 17.867], [4.199, 2.571, 19.686], [7.253, 1.775, 17.681], [5.892, 5.215, 18.438], [6.123, 0.487, 23.713], [6.052, 1.52, 19.846], [9.778, 6.797, 19.74], [7.875, 1.633, 23.298], [10.954, 9.421, 17.889], [9.627, 9.546, 22.188], [2.63, 4.146, 19.977], [9.634, 5.74, 23.719], [4.386, 2.883, 21.709], [3.384, 7.85, 15.523], [4.383, 5.409, 21.906], [1.463, 8.341, 16.311], [7.881, 9.565, 18.099], [6.048, 4.023, 20.071], [1.37, 1.729, 17.612], [9.619, 2.93, 23.673], [7.874, 2.88, 21.712], [2.63, 9.551, 22.182], [6.416, 6.854, 19.481], [0.878, 5.408, 21.905], [4.541, 8.058, 19.602], [9.592, 1.589, 19.117], [0.92, 2.684, 19.548], [7.811, 4.395, 18.305], [2.506, 1.613, 20.039], [3.114, 5.117, 16.071], [2.633, 5.172, 18.003], [8.409, 6.805, 14.716], [0.876, 8.133, 21.705], [7.884, 6.887, 23.297], [9.574, 5.337, 18.32], [7.885, 8.131, 21.707], [6.53, 6.517, 14.972], [9.572, 0.196, 17.936], [7.336, 1.964, 14.296], [5.047, 5.91, 14.12], [2.911, 1.416, 16.629], [4.152, 1.155, 18.072], [3.087, 6.357, 14.282], [4.717, 4.553, 15.421], [10.257, 8.6, 15.444], [8.892, 0.181, 16.153], [4.774, 9.022, 15.99], [10.016, 5.629, 14.62], [0.821, 4.298, 18.199], [6.468, 8.258, 15.518], [2.719, 10.095, 16.211], [0.675, 5.27, 11.858], [9.665, 4.931, 16.273], [5.778, 0.161, 16.181], [7.354, 1.199, 15.9], [9.586, 3.965, 20.046], [1.492, 7.022, 17.951]]}, "run_times": ["melt and quench of 2 cells with the learned potential PET-MAD, 64 runs (165 atoms): 2,039 to 6,008 s each on 4 vCPUs (AMD EPYC, Intel Xeon).", "r²SCAN relaxation, 128 runs (165 atoms): 120 to 684 s each on 16 vCPUs (AMD EPYC, Intel Xeon).", "HSE06 single point, 4 runs (165 atoms): 611 to 783 s each on 16 vCPUs (AMD EPYC)."]}